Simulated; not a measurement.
{"formula": "Ge(SO4)2", "space_group": "C2/c", "property": "effective masses", "method": {"name": "r²SCAN+rVV10 without spin–orbit coupling or phonons, as the bare bands' conductivity masses, averaged over each edge's carriers at 300 K", "program": "The DFT code and BoltzTraP2 26.3.1", "known_error": "We have no test on bands as narrow as its holes', whose masses depend strongly on the functional, and whose real carriers often hop as small polarons, while in our tests the electrons' masses of 12 semiconductors were 8% off HSE06's."}, "notes": ["A carrier's mass is the harmonic mean over directions.", "The distance to the next band is the least at one k-point, among the states within 0.1 eV of the edge.", "Coordinates of k are in the reciprocal axes of the conventional cell.", "The remaining notes are on the crystal's structure and ground state.", "The gap in r²SCAN+rVV10 is typically 20 to 30% too narrow, by our tests."], "values": {"electron_mass_mₑ": 0.97, "electron_masses_by_direction_mₑ": {"along c": 0.56, "along b": 1.1, "normal to the bc plane": 2.3}, "electron_density_of_states_mass_mₑ": 1.1, "effective_density_of_conduction_states_at_300_K_per_cm3": 2.8e+19, "conduction_bottom_at": "Γ", "distance_to_the_next_conduction_band_eV": 1.37, "hole_mass_mₑ": 13, "hole_masses_by_direction_mₑ": {"at 20° from a": 7.3, "along b": 16, "at 20° from the normal to the ab plane": 28}, "hole_density_of_states_mass_mₑ": 21, "effective_density_of_valence_states_at_300_K_per_cm3": 2.4e+21, "valence_top_at": "near k = (0, 0.67, 0)", "distance_to_the_next_valence_band_eV": 0.0}, "structure": {"cell": {"a": 12.419, "b": 6.694, "c": 8.568, "beta": 127.56}, "sites": [["Ge", "4e", 0, 0.0124, 0.25], ["S", "8f", 0.0892, 0.2385, 0.5446], ["O", "8f", 0.0532, 0.2194, 0.1474], ["O", "8f", 0.0869, 0.1871, 0.7147], ["O", "8f", 0.1536, 0.0632, 0.511], ["O", "8f", 0.1535, 0.4249, 0.5804]], "relaxed_in": "r²SCAN+rVV10", "starting_structure": "a calculated one from the Alexandria database"}, "ground_state": {"method": "r²SCAN+rVV10", "program": "dft", "energy_above_hull_meV_per_atom": 67, "magnetic_order": "none"}, "notes_on_the_results": {"notes": ["The remaining notes are on the crystal's structure and ground state.", "The crystal lies 67 meV per atom above another structure of this formula, one from our own calculations in space group P-3, whose strongest bonds, judged by their lengths, form layers."]}, "run_times": {"this_property": ["r²SCAN+rVV10 single point with band energies, 5 runs (22 atoms, 36 k-points): from 9 s (bands at 55 k-points) to 30 s (bands at 298 k-points) on 16 vCPUs (AMD EPYC), summing to 1.9 min.", "r²SCAN+rVV10 single point with band energies (22 atoms, 36 k-points, bands at 1 k-point): 9 s on 4 vCPUs (AMD EPYC).", "BoltzTraP2, band interpolation and Boltzmann transport (22 atoms, 9 bands, 576 irreducible k-points): 7 s on 4 vCPUs (AMD EPYC).", "Together these used 31 vCPU-minutes."]}}